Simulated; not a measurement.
{"material": "amorphous In₂O₃", "defect": "interstitial Ni", "method": "These results are calculated by density functional theory, in the hybrid HSE06 unless a key names another functional. The film is modelled by 6 periodic cells, with no surface, which were chosen from 8 for a low energy and a wide gap. First the learned potential PET-MAD-S 1.6 quenched them from the melt at about 60 K/ps, with springs to keep hot anions from pairing. r²SCAN then aged each by keeping whichever of over 100 local disturbances lowered it, and r²SCAN+rVV10 relaxed it to zero stress. Plain r²SCAN then relaxed its atoms once more. Each site is a random hollow of a cell. The film only relaxes about the defect, and isn't melted or annealed with it, so an impurity that was there during growth may be bonded otherwise. The search can move the defect by a bond or more, and to another place at each charge. Our plane-wave PAW DFT code relaxed each charge at fixed volume and spin, first in r²SCAN (500 eV) from distorted starts and from the neighbouring charges' structures, and then in HSE06 (450 eV) from the best of those, and at some sites also from the bond that two holes make in the cell with nothing added, at the k-point (¼, ¼, ¼), with Γ too for the band edges. Spin–orbit coupling and zero-point motion are left out. Charged cells have Kumagai and Oba's correction, and vertical levels that of Gake et al., both in our own code, with the film's dielectric constants from perturbation theory in r²SCAN, at Γ in one to three of its cells. A carrier that is trapped away from the defect gets a point charge of its own, even in a neutral cell. Where such a neutral has one pair and no spin, the defect's point charge is shifted by the dipole of the ions' moves. With a distant carrier the correction is rough, and can be off by more than the error stated below.", "known_error": "In our tests, mostly on vacancies, H and main-group guests in oxides and nitrides, a site's thermodynamic level in HSE06 moved by 0.05 eV in VASP at the same structures (root mean square), by 0.2 in a cell four times as large, and by 0.2 with 60% more starts, which moved a mean of six sites by 0.1. Most hardly moved, and a few by 1 eV or more. Those starts moved HSE06's vertical levels by 0.4 eV, and formation energies in both HSE06 and r²SCAN by 0.2, apart from two sites in Si₃N₄. Where we compared them, HSE06's gaps of such cells lay from about 1.5 eV under measured ones (SiO₂ and AlN) to about 1 over (Nb₂O₅), so whether a level near an edge is in a real film's gap isn't settled.", "check_against_measurements": "In HSE06, eleven vertical levels in amorphous oxides were 0.9 eV from measured absorption, photoemission and detrapping energies (root mean square), which misses our bar of 0.6, though an absorption also has the attraction that these leave out. The error in a change was 1.2 eV, against 2.1 for predicting none. HSE06's thermodynamic levels in two silicate glasses failed against redox potentials in melts: under 80% of pairs were in order, and changes were worse than predicting none. A melt compensates each charge and these cells don't, and the errors follow the defect's charge, by about 1 eV for each unit.", "definitions": "A level is the Fermi level at which two relaxed charges are equal in energy, whatever barrier lies between them. A vertical level keeps the atoms of its first charge, and has no attraction between electron and hole. Each method's edges are its own highest filled and lowest empty levels of the same cell with nothing added. They can be tail states, and they and the film's own traps can lie on the miscoordinated atoms that a fast quench leaves. U is the level at which a charge gains an electron less that at which it loses one. It is given only at sites where every carrier is on or beside the defect, and the spin on the Ni changes in both steps with no bond between anions made or broken, so its mean needn't be the difference of the mean levels. A carrier counts as spread if under about half of it lies in a sphere of 15 atoms' volume. So small a cell can't hold a shallow, hydrogen-like state. A state with no unpaired electron is spin-restricted. Some vertical levels' final states were also tried with two unpaired electrons, of parallel or opposed spins, and the lowest that is on or beside the defect counts. Each method has its own state of each charge, which is the lowest that it found before any correction, except that one with a spread carrier has to be 0.7 eV lower to count, and one with a carrier trapped elsewhere 0.5 eV. Charges that weren't tried can be lower, as the film itself can trap further carriers. A bond is any contact within 0.45 Å of the covalent radii's sum that no third atom bridges at over 80°. But two cations, or two anions, that have two N or O neighbours in common count as bonded only if they share a filled orbital near the gap. Formation energies have the Fermi level at the method's own valence edge, and exchange atoms with fcc Ni. They leave out what the glass itself gained, where undoing the defect shows a gain. If the Ni held all the change, its formal valence would be the charge. An atom's spin or share is that in its Voronoi cell. Where a state lists contacts between the film's cations, two that have an N or O neighbour in common appear only if they share a filled orbital near the gap. A real bond can be missing from that list.", "charges_tried": ["+4", "+3", "+2", "+1", "0"], "site": "6 of 6", "place_angstrom": [7.04, 4.59, 7.31], "the_host_cells_atoms_by_number_of_bonds_in_r2scan": {"In": {"4": 2, "5": 14, "6": 26}, "O": {"3": 18, "4": 45}}, "structure_before_relaxing_made_from_the_r2scan_host": {"lattice_angstrom": [[11.259, -0.035, -0.654], [-0.027, 11.028, 0.091], [-0.638, 0.089, 11.024]], "positions_angstrom": {"In1": [0.72, 10.88, 9.2], "In2": [7.15, 8.45, 10.65], "In3": [4.49, 6.58, 10.65], "In4": [0.12, 1.04, 3.7], "In5": [6.17, 4.48, 4.5], "In6": [6.63, -0.08, 4.91], "In7": [7.61, 6.42, 7.94], "In8": [10.41, 7.83, 2.29], "In9": [1.18, 4.99, 9.66], "In10": [8.27, 10.17, 2.39], "In11": [10.81, 8.02, 9.07], "In12": [3.63, 9.6, 10.62], "In13": [7.71, 7.74, 4.87], "In14": [8.23, 2.53, 2.06], "In15": [1.79, 7.67, 4.61], "In16": [1.99, 6.27, 1.59], "In17": [2.97, 4.67, 5.1], "In18": [6.49, 0.82, 10.46], "In19": [0.87, 2.53, 6.79], "In20": [9.32, 2.75, 8.66], "In21": [5.06, 8.12, 2.64], "In22": [4.71, 7.29, 5.83], "In23": [-0.7, 5.95, 6.53], "In24": [1.87, 10.05, 2.02], "In25": [1.62, 2.41, 0.79], "In26": [3.01, 10.61, 6.04], "In27": [4.08, 4.63, 8.11], "In28": [4.63, 3.55, 1.15], "In29": [5.5, 9.62, 8.06], "In30": [9.04, 2.07, 5.19], "In31": [2.17, 7.76, 7.84], "In32": [10.31, 10.77, -0.1], "In33": [6.56, 4.09, 10.12], "In34": [7.63, 5.96, 1.83], "In35": [10.71, 9.65, 5.24], "In36": [3.25, 1.99, 3.69], "In37": [8.71, 10.1, 7.73], "In38": [10.16, 5.12, -0.29], "In39": [6.27, 1.98, 7.12], "In40": [0.11, 4.35, 3.65], "In41": [3.28, 1.84, 8.97], "In42": [5.28, 0.47, 1.94], "O43": [10.8, 5.76, 1.65], "O44": [1.98, 3.65, 8.28], "O45": [2.46, 2.71, 5.44], "O46": [6.4, 7.57, 1.16], "O47": [0.03, 9.66, 11.04], "O48": [4.36, 3.42, 9.99], "O49": [8.71, 8.06, 8.79], "O50": [2.01, 0.73, 7.52], "O51": [0.33, 6.61, 8.25], "O52": [1.97, 5.71, 3.6], "O53": [1.72, 1.25, 10.27], "O54": [8.78, 3.69, 0.42], "O55": [10.75, 9.52, 7.48], "O56": [9.86, 0.67, 8.89], "O57": [3.73, 7.26, 1.06], "O58": [8.85, 0.79, 0.81], "O59": [7.88, 0.71, 6.55], "O60": [6.47, 7.98, 6.83], "O61": [3.58, 1.78, 1.6], "O62": [7.17, 2.28, 9.05], "O63": [5.83, 5.66, 8.89], "O64": [2.01, 9.12, 9.42], "O65": [6.0, 6.63, 4.13], "O66": [10.35, 10.03, 3.13], "O67": [0.6, 0.63, 1.64], "O68": [1.29, 2.82, 2.88], "O69": [7.2, 10.22, 9.25], "O70": [0.07, 6.41, 10.91], "O71": [4.99, 0.82, 3.92], "O72": [8.54, 7.45, 2.99], "O73": [7.96, 0.91, 3.56], "O74": [4.39, 3.87, 3.46], "O75": [1.46, 9.16, 6.14], "O76": [-1.11, 3.02, 7.43], "O77": [10.92, 0.86, 5.14], "O78": [4.58, 0.19, 9.49], "O79": [11.7, 4.45, 5.03], "O80": [3.84, 8.84, 7.1], "O81": [8.66, 9.43, 5.66], "O82": [3.89, 9.91, 1.58], "O83": [-0.4, 3.61, 10.58], "O84": [6.63, 9.36, 3.66], "O85": [3.76, 8.4, 4.26], "O86": [5.19, 0.07, 6.49], "O87": [10.0, 2.68, 3.29], "O88": [10.95, 7.44, 4.43], "O89": [6.58, 10.27, 0.96], "O90": [7.65, 4.31, 3.07], "O91": [8.5, 6.41, -0.04], "O92": [9.36, 9.09, 0.81], "O93": [2.63, 6.5, 6.2], "O94": [7.21, 3.11, 5.65], "O95": [1.22, 8.18, 2.58], "O96": [2.67, 4.4, 0.62], "O97": [8.54, 6.17, 6.06], "O98": [4.43, 2.69, 7.41], "O99": [2.13, 0.1, 3.97], "O100": [5.13, 8.39, 9.74], "O101": [6.36, 2.08, 1.05], "O102": [3.0, 6.17, 9.16], "O103": [8.54, 4.75, 8.85], "O104": [4.83, 5.14, 6.11], "O105": [6.05, 4.98, 0.72], "Ni106": [7.04, 4.59, 7.31]}}, "gap_in_hse06_ev": 1.91, "gap_in_r2scan_ev": 0.88, "levels": [{"charges": "+4/+3", "above_valence_edge_in_hse06_ev": 0.12, "below_conduction_edge_in_hse06_ev": 1.79, "above_valence_edge_in_r2scan_ev": -0.55, "notes_on_hse06": ["Here a carrier lies mainly on the film's atoms beyond the defect's first neighbours at charge +4, in a trap that the film has anyway or that the defect made."]}, {"charges": "+3/+2", "above_valence_edge_in_hse06_ev": 0.75, "below_conduction_edge_in_hse06_ev": 1.16, "above_valence_edge_in_r2scan_ev": 0.5}, {"charges": "+2/+1", "above_valence_edge_in_hse06_ev": null, "below_conduction_edge_in_hse06_ev": null, "notes_on_hse06": ["Here there is no value, as a carrier is spread over the cell at charge +1."]}, {"charges": "+1/0", "above_valence_edge_in_hse06_ev": null, "below_conduction_edge_in_hse06_ev": null, "notes_on_hse06": ["Here there is no value, as a carrier is spread over the cell at charge +1 and 0."]}], "vertical_levels": [{"from_charge": "+3", "to_charge": "+2", "above_valence_edge_in_hse06_ev": 2.08, "below_conduction_edge_in_hse06_ev": -0.17, "notes_on_hse06": ["Here it lies within the conduction band."]}, {"from_charge": "+2", "to_charge": "+3", "above_valence_edge_in_hse06_ev": -0.55, "below_conduction_edge_in_hse06_ev": 2.46, "notes_on_hse06": ["Here it lies within the valence band."]}], "states_in_hse06": [{"charge": "+4", "unpaired_electrons": 2, "carriers": "some trapped elsewhere in the film", "lowest_of_the_charges_tried_at_fermi_levels": "below 0.12 eV", "formation_energy_in_r2scan_ev": -2.71, "correction_included_in_hse06_ev": 2.12, "bonds_of_the_added_Ni": "O at 1.82, O at 1.83, O at 1.89, O at 1.98, O at 2.15 Å", "atoms_with_most_spin": [{"atom": "Ni106", "spin": 0.99}, {"atom": "O48", "spin": 0.62, "from_the_added_atom_angstrom": 5.9, "bonds": "In at 2.12, In at 2.26, In at 2.30 Å"}, {"atom": "O98", "spin": 0.36, "from_the_added_atom_angstrom": 5.1, "bonds": "In at 2.03, In at 2.10, In at 2.17 Å"}], "other_minima": [{"uncorrected_energy_over_this_in_hse06_ev": 0.03, "unpaired_electrons": 2}, {"uncorrected_energy_over_this_in_hse06_ev": 0.45, "unpaired_electrons": 4}, {"uncorrected_energy_over_this_in_hse06_ev": 0.51, "unpaired_electrons": 4}], "unpaired_electrons_tried_in_either_method": [0, 2, 4], "starts": {"HSE06": 5, "r²SCAN": 24}, "largest_force_ev_per_angstrom": 0.011, "relaxed_positions_of_atoms_that_moved_over_0.15_angstrom": {"In2": [7.27, 8.3, 10.54], "In3": [4.62, 6.49, 10.5], "In5": [6.2, 4.32, 4.52], "In6": [6.41, -0.18, 4.92], "In7": [7.68, 6.43, 8.1], "In13": [8.0, 7.69, 5.04], "In14": [8.21, 2.42, 1.84], "In15": [1.84, 7.8, 4.56], "In16": [2.23, 6.4, 1.61], "In17": [2.98, 5.0, 4.75], "In18": [6.36, 0.62, 10.48], "In20": [9.26, 2.6, 9.05], "In21": [5.19, 8.28, 2.4], "In22": [5.08, 7.37, 5.49], "In23": [-0.16, 6.29, 6.52], "In27": [3.98, 4.7, 7.88], "In28": [4.68, 3.6, 1.33], "In29": [5.49, 9.45, 8.0], "In30": [8.97, 1.75, 5.07], "In31": [2.33, 7.75, 7.81], "In34": [7.67, 5.99, 2.18], "In36": [3.12, 2.11, 3.79], "In38": [10.2, 5.14, -0.15], "In40": [-0.19, 4.31, 3.71], "In42": [5.17, 0.55, 2.02], "O43": [9.94, 5.73, 1.92], "O45": [2.24, 3.15, 5.37], "O46": [6.61, 7.38, 1.1], "O48": [4.42, 3.38, 9.72], "O51": [0.44, 6.68, 8.46], "O52": [1.47, 5.68, 3.46], "O54": [8.97, 3.43, 0.04], "O57": [3.88, 7.42, 0.82], "O58": [8.73, 0.61, 0.75], "O59": [7.73, 0.61, 6.46], "O60": [6.66, 7.89, 6.88], "O61": [3.53, 1.9, 1.69], "O62": [7.09, 2.16, 9.12], "O63": [5.8, 5.54, 8.73], "O64": [2.1, 9.21, 9.25], "O65": [6.59, 6.34, 4.18], "O68": [1.14, 2.89, 2.88], "O70": [0.04, 6.46, 11.15], "O71": [4.94, 1.02, 4.0], "O72": [8.46, 7.96, 3.02], "O73": [7.8, 0.69, 3.55], "O76": [-1.32, 2.71, 7.6], "O78": [4.47, 0.16, 9.65], "O79": [10.71, 4.33, 5.19], "O80": [3.97, 8.6, 6.81], "O84": [5.99, 8.99, 4.24], "O85": [3.75, 7.29, 3.82], "O86": [5.06, 0.05, 6.62], "O87": [9.84, 2.53, 3.18], "O88": [10.94, 7.64, 4.38], "O89": [6.44, 10.1, 1.37], "O90": [7.45, 4.07, 2.86], "O91": [8.46, 6.14, -0.69], "O92": [9.43, 8.95, 0.72], "O93": [2.0, 6.37, 6.16], "O94": [7.48, 3.26, 5.79], "O96": [2.81, 4.5, 0.64], "O97": [8.93, 6.14, 6.26], "O103": [8.57, 4.47, 8.2], "O104": [4.69, 5.28, 5.96], "O105": [6.07, 4.87, 0.59], "Ni106": [9.23, 4.29, 6.5]}}, {"charge": "+3", "unpaired_electrons": 1, "carriers": "on or beside the defect", "lowest_of_the_charges_tried_at_fermi_levels": "above 0.12 eV and below 0.75 eV", "formation_energy_in_r2scan_ev": -3.26, "correction_included_in_hse06_ev": 1.4, "bonds_of_the_added_Ni": "O at 1.82, O at 1.82, O at 1.88, O at 1.97, O at 2.15 Å", "atoms_with_most_spin": [{"atom": "Ni106", "spin": 0.98}], "other_minima": [{"uncorrected_energy_over_this_in_hse06_ev": 0.44, "unpaired_electrons": 3}], "unpaired_electrons_tried_in_either_method": [1, 3], "starts": {"HSE06": 3, "r²SCAN": 30}, "largest_force_ev_per_angstrom": 0.009, "relaxed_positions_of_atoms_that_moved_over_0.15_angstrom": {"In2": [7.29, 8.32, 10.56], "In3": [4.64, 6.48, 10.54], "In5": [6.18, 4.3, 4.5], "In6": [6.42, -0.18, 4.92], "In7": [7.67, 6.4, 8.15], "In13": [7.99, 7.68, 5.05], "In14": [8.23, 2.42, 1.87], "In15": [1.84, 7.81, 4.58], "In16": [2.2, 6.41, 1.63], "In17": [2.98, 4.99, 4.78], "In18": [6.38, 0.6, 10.5], "In20": [9.2, 2.61, 9.05], "In21": [5.18, 8.28, 2.43], "In22": [5.08, 7.34, 5.51], "In23": [-0.16, 6.3, 6.54], "In26": [2.99, 10.75, 6.13], "In27": [4.01, 4.61, 7.95], "In29": [5.5, 9.43, 7.99], "In30": [8.97, 1.76, 5.09], "In31": [2.35, 7.72, 7.83], "In33": [6.39, 3.93, 10.14], "In34": [7.64, 5.97, 2.16], "In36": [3.14, 2.14, 3.77], "In40": [-0.17, 4.31, 3.73], "In42": [5.19, 0.59, 2.01], "O43": [9.95, 5.72, 1.92], "O45": [2.14, 3.15, 5.32], "O46": [6.62, 7.45, 1.12], "O47": [0.18, 9.7, 11.04], "O49": [8.83, 8.17, 8.79], "O51": [0.45, 6.7, 8.46], "O52": [1.48, 5.7, 3.49], "O53": [1.63, 1.39, 10.23], "O54": [8.91, 3.44, 0.04], "O57": [3.87, 7.41, 0.83], "O58": [8.76, 0.62, 0.76], "O59": [7.72, 0.62, 6.47], "O60": [6.66, 7.84, 6.9], "O62": [7.03, 2.14, 9.11], "O63": [5.81, 5.47, 8.81], "O64": [2.12, 9.21, 9.25], "O65": [6.57, 6.33, 4.17], "O68": [1.13, 2.89, 2.84], "O70": [0.02, 6.48, 11.16], "O71": [4.97, 1.04, 4.0], "O72": [8.46, 7.96, 3.03], "O73": [7.82, 0.7, 3.56], "O76": [-1.33, 2.71, 7.6], "O78": [4.47, 0.15, 9.67], "O79": [10.7, 4.34, 5.19], "O80": [3.97, 8.57, 6.82], "O84": [6.01, 8.98, 4.26], "O85": [3.75, 7.32, 3.83], "O86": [5.06, 0.0, 6.61], "O87": [9.87, 2.52, 3.2], "O88": [10.94, 7.65, 4.39], "O89": [6.47, 10.14, 1.37], "O90": [7.56, 4.07, 2.94], "O91": [8.47, 6.2, -0.66], "O92": [9.46, 8.96, 0.73], "O93": [1.99, 6.37, 6.16], "O94": [7.47, 3.27, 5.79], "O97": [8.93, 6.15, 6.27], "O103": [8.58, 4.48, 8.19], "O104": [4.68, 5.28, 5.99], "Ni106": [9.22, 4.3, 6.5]}}, {"charge": "+2", "unpaired_electrons": 2, "carriers": "on or beside the defect", "lowest_of_the_charges_tried_at_fermi_levels": "above 0.75 eV", "formation_energy_in_r2scan_ev": -2.76, "correction_included_in_hse06_ev": 0.73, "bonds_of_the_added_Ni": "O at 1.96, O at 1.98, O at 2.06, O at 2.08, O at 2.27 Å", "atoms_with_most_spin": [{"atom": "Ni106", "spin": 1.74}], "unpaired_electrons_tried_in_either_method": [0, 2], "starts": {"HSE06": 1, "r²SCAN": 14}, "largest_force_ev_per_angstrom": 0.011, "relaxed_positions_of_atoms_that_moved_over_0.15_angstrom": {"In6": [6.44, -0.17, 4.93], "In7": [7.65, 6.46, 8.1], "In13": [7.96, 7.69, 4.97], "In14": [8.25, 2.45, 1.9], "In16": [2.16, 6.35, 1.62], "In17": [2.99, 4.95, 4.85], "In18": [6.42, 0.66, 10.49], "In20": [9.25, 2.61, 8.99], "In21": [5.1, 8.19, 2.51], "In22": [5.07, 7.37, 5.58], "In23": [-0.23, 6.25, 6.54], "In26": [2.96, 10.73, 6.14], "In30": [9.01, 1.77, 5.13], "In31": [2.31, 7.71, 7.84], "In33": [6.44, 3.97, 10.13], "In36": [3.18, 2.12, 3.78], "In40": [-0.13, 4.31, 3.71], "O43": [10.09, 5.7, 1.88], "O45": [2.23, 3.08, 5.36], "O47": [0.18, 9.67, 11.05], "O51": [0.43, 6.69, 8.46], "O52": [1.55, 5.67, 3.5], "O54": [8.89, 3.45, 0.1], "O57": [3.79, 7.39, 0.85], "O59": [7.71, 0.62, 6.48], "O60": [6.63, 7.95, 6.94], "O64": [2.13, 9.22, 9.25], "O65": [6.47, 6.4, 4.2], "O70": [0.01, 6.43, 11.12], "O71": [5.01, 1.04, 3.98], "O72": [8.45, 7.94, 2.95], "O73": [7.84, 0.71, 3.57], "O76": [-1.31, 2.65, 7.62], "O79": [10.84, 4.31, 5.15], "O80": [3.93, 8.63, 6.85], "O84": [6.02, 9.02, 4.25], "O85": [3.73, 7.37, 3.92], "O86": [5.05, 0.04, 6.58], "O87": [9.88, 2.5, 3.22], "O88": [10.9, 7.62, 4.38], "O89": [6.54, 10.21, 1.25], "O90": [7.61, 4.17, 2.92], "O91": [8.39, 6.27, -0.24], "O92": [9.45, 9.0, 0.72], "O93": [1.97, 6.36, 6.19], "O94": [7.41, 3.27, 5.79], "O97": [8.88, 6.25, 6.25], "O103": [8.68, 4.67, 8.53], "O104": [4.67, 5.31, 6.05], "Ni106": [9.05, 4.3, 6.54]}}, {"charge": "+1", "unpaired_electrons": 3, "carriers": "some spread over the cell", "bonds_of_the_added_Ni": "O at 1.96, O at 1.98, O at 2.05, O at 2.07, O at 2.27 Å", "atoms_with_most_spin": [{"atom": "Ni106", "spin": 1.74}], "unpaired_electrons_tried_in_either_method": [1, 3], "starts": {"HSE06": 2, "r²SCAN": 14}, "largest_force_ev_per_angstrom": 0.008, "relaxed_positions_of_atoms_that_moved_over_0.15_angstrom": {"In6": [6.45, -0.17, 4.93], "In7": [7.65, 6.46, 8.1], "In13": [7.96, 7.69, 4.97], "In14": [8.25, 2.45, 1.9], "In16": [2.15, 6.36, 1.62], "In17": [2.99, 4.95, 4.84], "In18": [6.42, 0.66, 10.49], "In20": [9.25, 2.61, 8.99], "In21": [5.1, 8.19, 2.51], "In22": [5.06, 7.37, 5.57], "In23": [-0.23, 6.25, 6.54], "In26": [2.96, 10.73, 6.14], "In30": [9.01, 1.77, 5.13], "In31": [2.31, 7.72, 7.83], "In33": [6.43, 3.97, 10.13], "In36": [3.18, 2.12, 3.78], "In40": [-0.14, 4.31, 3.71], "O43": [10.08, 5.7, 1.88], "O45": [2.23, 3.09, 5.36], "O47": [0.19, 9.67, 11.05], "O51": [0.42, 6.68, 8.46], "O52": [1.54, 5.67, 3.5], "O54": [8.88, 3.44, 0.1], "O57": [3.78, 7.39, 0.84], "O59": [7.72, 0.63, 6.49], "O60": [6.62, 7.94, 6.94], "O64": [2.12, 9.22, 9.25], "O65": [6.47, 6.4, 4.19], "O70": [0.0, 6.43, 11.12], "O71": [5.01, 1.05, 3.99], "O72": [8.45, 7.94, 2.95], "O73": [7.84, 0.71, 3.57], "O76": [-1.3, 2.65, 7.62], "O79": [10.83, 4.31, 5.15], "O80": [3.93, 8.63, 6.85], "O84": [6.02, 9.01, 4.25], "O85": [3.73, 7.36, 3.92], "O86": [5.05, 0.04, 6.59], "O87": [9.88, 2.51, 3.22], "O88": [10.9, 7.62, 4.38], "O89": [6.54, 10.21, 1.25], "O90": [7.61, 4.17, 2.92], "O91": [8.38, 6.26, -0.25], "O92": [9.45, 8.99, 0.72], "O93": [1.97, 6.36, 6.19], "O94": [7.41, 3.28, 5.79], "O97": [8.88, 6.25, 6.25], "O103": [8.68, 4.66, 8.53], "O104": [4.67, 5.31, 6.05], "Ni106": [9.05, 4.3, 6.55]}}, {"charge": "0", "unpaired_electrons": 2, "carriers": "some spread over the cell", "bonds_of_the_added_Ni": "O at 1.96, O at 1.98, O at 2.05, O at 2.07, O at 2.26 Å", "atoms_with_most_spin": [{"atom": "Ni106", "spin": 1.73}], "unpaired_electrons_tried_in_either_method": [0, 2], "starts": {"HSE06": 2, "r²SCAN": 18}, "largest_force_ev_per_angstrom": 0.01, "relaxed_positions_of_atoms_that_moved_over_0.15_angstrom": {"In6": [6.46, -0.18, 4.94], "In7": [7.65, 6.46, 8.1], "In13": [7.96, 7.69, 4.97], "In14": [8.25, 2.44, 1.91], "In16": [2.15, 6.36, 1.62], "In17": [2.99, 4.96, 4.83], "In18": [6.42, 0.65, 10.49], "In20": [9.25, 2.61, 8.99], "In21": [5.1, 8.2, 2.5], "In22": [5.06, 7.37, 5.57], "In23": [-0.23, 6.25, 6.53], "In26": [2.96, 10.73, 6.14], "In30": [9.01, 1.78, 5.13], "In33": [6.43, 3.97, 10.13], "In36": [3.18, 2.12, 3.79], "In40": [-0.14, 4.31, 3.71], "O43": [10.06, 5.69, 1.88], "O45": [2.23, 3.1, 5.37], "O47": [0.19, 9.67, 11.05], "O51": [0.42, 6.68, 8.46], "O52": [1.53, 5.68, 3.5], "O54": [8.88, 3.44, 0.1], "O57": [3.78, 7.4, 0.83], "O59": [7.73, 0.63, 6.49], "O60": [6.62, 7.94, 6.93], "O64": [2.12, 9.23, 9.24], "O65": [6.48, 6.39, 4.19], "O70": [0.0, 6.43, 11.13], "O71": [5.02, 1.05, 4.0], "O72": [8.45, 7.94, 2.95], "O73": [7.84, 0.71, 3.57], "O76": [-1.3, 2.65, 7.63], "O78": [4.51, 0.16, 9.62], "O79": [10.83, 4.31, 5.15], "O80": [3.93, 8.63, 6.85], "O84": [6.01, 9.01, 4.25], "O85": [3.73, 7.35, 3.91], "O86": [5.06, 0.05, 6.59], "O87": [9.88, 2.51, 3.22], "O88": [10.9, 7.62, 4.37], "O89": [6.55, 10.21, 1.25], "O90": [7.61, 4.16, 2.92], "O91": [8.38, 6.26, -0.25], "O92": [9.45, 8.99, 0.72], "O93": [1.97, 6.36, 6.18], "O94": [7.41, 3.28, 5.8], "O97": [8.88, 6.25, 6.25], "O103": [8.67, 4.66, 8.53], "O104": [4.68, 5.3, 6.04], "Ni106": [9.05, 4.3, 6.55]}}]}